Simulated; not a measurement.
{"film": "amorphous In–Zn oxide (In:Zn = 1:5)", "defect": "one added H", "series": "Added H atoms in amorphous In–Zn oxide (In:Zn = 1:5), from site to site", "method": "Plane-wave PAW DFT in our DFT code, at the one k-point (¼, ¼, ¼) and at the film's own fixed lattice. r²SCAN found the structures, with the middle of a smooth cutoff at 330 eV in the searches and then at 540 eV. HSE06, DD-PBE0 and HISS are single points at those structures, at 510 eV. DD-PBE0 has 1/ε∞ = 0.253 of exact exchange, by the film's calculated ε∞, and HISS is a double range-separated hybrid. An even number of electrons was relaxed without spin, and then tested for a lower magnetic state in r²SCAN, but in the hybrids only at saddles with a narrow gap. \"HSE06, relaxed\" is no single point, but has each structure converged again in HSE06. At each charge DFT relaxed starting structures about the site, and for a full shell that stayed there a learned potential proposed more. The lowest form at the site was taken, which needn't be the lowest in the cell. Where hops were searched, it then settled, step by step, into any lower minimum that it reaches with its electrons kept, either over less than 0.2 eV or, if that minimum is no hop away, by a way no higher than its lowest hop. Values are for the settled form unless they say otherwise. H was searched throughout one sphere, of radius 3.5 Å about an O, so its forms lie at different places. At +1 it's a hydroxyl. At −1 it was searched as H⁻ on metal, and separately as a hydroxyl beside two electrons that metals trap within 4.2 Å of the H, and a level takes the lower of those in each method unless it says otherwise. That second search mostly began by drawing two metals together as the O between them made way. It had no learned potential, hops or settling, so how fast its form arises is unknown, and charge 0 wasn't started from it. A formation energy has the Fermi level at the conduction edge, counts O from ½O₂ and H from ½H₂ at rest, and has Kumagai and Oba's correction for a charge's images. A level (q/q′) is the Fermi level at which those charges tie. Levels are counted from the same method's conduction edge in the perfect cell, with its atoms at rest, so a negative one is in the gap and a positive one in the band. That edge is at Γ, from a 2×2×2 mesh. Electrons that spread over more than a quarter of the atoms are the band's, and give no value. Atoms' shares and charges, lengths and harmonic wavenumbers are r²SCAN's. A free energy adds the ideal gas and three modes for each atom that comes or goes, and no other change in the film's vibrations or edges. To see whether the glass itself had relaxed, each full shell's form was undone, with any missing O put back in the best of up to 25 holes. A form one hop away wasn't, and may include such a gain. It's the end of one of the lowest few hops, and others may end lower. In, Ga and Zn count as bonded to O within 2.65, 2.35 and 2.5 Å, and to H within 2.45, 2.2 and 2.25. A bond to O is broken or made if it passes that by 0.15 Å on both sides. Coordinates are in Å from the O, the vacant site, the H or the middle of two H.", "film's_making": "The film is modelled by 6 cubic, periodic and stoichiometric cells of 150 atoms, with no surface and no hydrogen of their own. A learned potential cooled each from a melt, at 30 K/ps from 1,900 to 700 K, at no pressure. Most compositions were cooled more slowly, but those like this one then tend to crystallise. 2 more of this film's cells were dropped for beginning to crystallise. r²SCAN relaxed the cells to zero pressure, though a cube keeps a shear stress of about 1 GPa, and aged them: it put a vacancy (neutral, and +2) or a proton at each O, or a hydride beside each metal atom, relaxed, undid that and relaxed again, and kept any form that was over 0.04 eV lower with no O–O or metal–metal bond. A wider search can still find lower ones. A sputtered or ALD film isn't made so, and its structure may differ.", "known_errors": "At 34 sites r²SCAN's search was repeated with twice the effort and another seed. Of their 60 forms, 49 kept their energy within 0.05 eV. Seven came out lower, by up to 0.4 eV (about 30% of r²SCAN's gap), and four higher, by up to 0.75. Forms in five compositions were relaxed again in cells eight times as large, in r²SCAN at the lower cutoff and with no new search. Some bare vacancies then gave their electrons to the band, and fell by 0.4 to 1.5 eV (30% of r²SCAN's gap or more), so the small cell can hold forms that a film wouldn't. They were all three neutral ones whose filled level lay within 0.3 eV of the conduction edge, three of 13 from there to 0.7, and seven of nine at +1 within 0.6, but none of 13 deeper forms. With electrons kept at the defect, 39 levels moved by 0.05 eV (root mean square; 4% of that gap), and 81 formation energies by 0.06, but 20 others, in which more than five atoms move over 0.5 Å, by 0.18 (15%). At the same structures, 16 r²SCAN levels differed in VASP by 0.04 eV, and 40 formation energies by 0.07 (root mean squares; 3 and 5% of the gap). From each method's conduction edge, 29 levels lay on average 0.57 eV higher in r²SCAN than in the RPA with G₀W₀'s edge, and 0.40 higher in HSE06 (19 and 14% of G₀W₀'s gap). DD-PBE0's and HISS's differed from the RPA's by 2 and 5% of it (root mean squares), though their gaps are 17% wider. Those tests were made before the hydroxyl was searched at −1. With about twice the starts its energy stayed within 0.05 eV at 17 of 24 sites, fell at six, by up to 0.3 eV (about 25% of r²SCAN's gap), and rose at one, by 0.4. A site then also starts from the whole cell's other minima, which lowered about one in eight, by a median of 0.3 eV and up to 1.2. Others may be missed by as much. In cells eight times as large, 20 forms with two electrons trapped beside one H were relaxed again too. Five of the nine whose filled level lay over r²SCAN's conduction edge or within 0.3 eV of it gave them to the band, but none of 11 deeper ones. With their electrons kept, their levels moved by 0.05 eV (root mean square; 3% of r²SCAN's gap). With the hydroxyl, 13 r²SCAN levels differed in VASP by 0.02 eV (2% of the gap), and 11 lay on average 0.57 eV over the RPA's, HSE06's 0.36 over, DD-PBE0's 0.04 under and HISS's 0.06 over (19, 12, 1 and 2% of G₀W₀'s gap). The correction for images puts its whole charge at the H, which by a model of two point charges lowers its level by about 0.02 eV.", "lab_check": "We found no measured thermodynamic level or formation energy of this defect in an amorphous film, so those and their trends with composition are unchecked. r²SCAN and HSE06 make H a shallow donor in crystalline ZnO, In₂O₃ and β-Ga₂O₃, as H or muonium is observed to be, while DD-PBE0 and HISS put its (+1/−1) level 0.3 eV under β-Ga₂O₃'s conduction edge. In dense amorphous InGaZnO₄ each method makes the lowest H⁺ stabler than the lowest H⁻ up to the conduction edge, in all eight cells, and in HSE06 no neutral atom was stable at any of 58 sites, as measured carriers and muons imply. A hydroxyl beside two trapped electrons, which was searched after that check, is stabler than the cell's lowest H⁺ at the edge in one of them in DD-PBE0 and HISS, and in none in r²SCAN or HSE06. With no bar set, H⁻'s filled level there (at the 50 or so sites where it stood out from the valence band) was on average 27% shallower in HSE06 than a measured state that grows with H but may be OH's, and 3 to 6% deeper in HISS and DD-PBE0. Five of hydrogen's harmonic wavenumbers in crystalline ZnO and In₂O₃ were 5.3% from measured ones in r²SCAN (root mean square, with the stretches' anharmonicity taken out), which just misses our bar of 5%. HSE06's gap of amorphous InGaZnO₄ is 21% under measured ones, and DD-PBE0's and HISS's are 8 to 9% over.", "cell": {"atoms": "In12 Zn60 O78", "side_Å": 12.22, "film's_density_g/cm³": 5.92}, "site": "cell 6, site 99, an O that was chosen at random, apart from its cell's others", "cell's_gap_eV": {"r²SCAN": 0.99, "HSE06": 2.12, "DD-PBE0": 2.84, "HISS": 3.03, "HSE06, relaxed": 2.14}, "calculated_static_permittivity_in_the_correction": 12.1, "charges": [{"charge": "+1", "starting_structures": "56, of which 13 went to another place or bonding", "hydrogen_is": "a hydroxyl", "hydrogen": [{"nearest_O_Å": 0.975, "next_O_Å": 2.28, "between_those_O_Å": 3.25, "nearest_O's_metals": "Zn at 2.04 Å (4 O), Zn at 2.13 Å (4 O), Zn at 2.17 Å (5 O)", "Bader_charge_e": 0.57}], "from_the_chosen_site_Å": 4.53, "film's_change": {"furthest_move": "O by 1.44 Å", "move_over_0.5_Å": "4 O and 1 Zn", "bonds_broken": "1 In–O and 3 Zn–O", "bonds_made": "1 In–O and 2 Zn–O"}, "atoms_within_3.5_Å_xyz": "H 0.00 0.00 0.00; O -0.43 0.30 0.82; O 1.04 -0.66 -1.92; Zn 0.79 1.89 1.24; Zn -2.05 1.23 -0.28; Zn 0.06 -1.39 2.02; O -0.42 2.03 -1.40; O 2.36 1.06 0.31; O 1.27 -2.25 0.72; Zn 2.66 -0.85 0.38; Zn 0.71 -2.53 -1.05; In 1.79 1.31 -1.84; Zn -2.18 -2.14 0.12; O -2.98 -0.47 -0.69; Zn -0.60 -1.04 -2.91; O -1.20 -2.51 -1.52", "H's_wavenumbers_cm⁻¹": [3581, 938, 864], "formation_energy_eV": {"r²SCAN": -1.15, "HSE06": -0.91, "DD-PBE0": -0.6, "HISS": -0.58, "HSE06, relaxed": -0.88}, "of_which_the_images'_correction_in_r²SCAN_eV": 0.12, "to_add_for_a_free_energy_eV": {"for its H, against 0.05 bar of H₂": {"100 °C": 0.45}}}, {"charge": "0", "searched_without": "any start from the hydroxyl beside trapped electrons, which with one electron may be a form too, and the lowest", "starting_structures": "2, of which 2 gave electrons to the conduction band", "no_form": "r²SCAN found none here, and the hybrids weren't tried."}, {"charge": "−1", "searched_as": "H⁻ on metal", "starting_structures": "45, of which 8 went to another place or bonding and 6 gave electrons to the conduction band", "hydrogen_is": "H on metal", "hydrogen": [{"nearest_O_Å": 2.602, "its_metals": "Zn at 1.66 Å (3 O), Zn at 1.68 Å (3 O)", "Bader_charge_e": -0.41}], "from_the_chosen_site_Å": 3.31, "film's_change": {"furthest_move": "O by 0.75 Å", "move_over_0.5_Å": "1 O", "bonds_broken": "1 Zn–O", "bonds_made": "1 In–O and 1 Zn–O"}, "atoms_within_3.5_Å_xyz": "H 0.00 0.00 0.00; Zn -1.11 -0.88 -0.86; Zn 0.89 -0.91 1.09; O -0.24 2.58 0.27; O 2.15 -1.72 -0.21; O -0.53 -2.05 1.82; O -2.23 0.54 -1.66; Zn -1.51 2.27 -1.07; O -0.33 -1.63 -2.50; Zn 1.56 -1.75 -2.02; O -2.74 -1.57 0.04; Zn 1.62 2.75 0.36; O 2.44 -0.37 2.16; O -1.20 0.12 3.10; Zn -2.43 -1.33 1.96; Zn 3.43 -0.16 -0.53; O 2.02 0.07 -2.85", "H's_wavenumbers_cm⁻¹": [1522, 1146, 534], "highest_filled_Kohn–Sham_level_with_over_8%_on_H,_where_near_or_over_the_valence_edge_eV": {"HSE06": -1.77, "DD-PBE0": -2.48, "HISS": -2.63, "HSE06, relaxed": -1.77}, "formation_energy_eV": {"r²SCAN": 0.69, "HSE06": 0.56, "DD-PBE0": 0.23, "HISS": 0.06, "HSE06, relaxed": 0.54}, "of_which_the_images'_correction_in_r²SCAN_eV": 0.1, "to_add_for_a_free_energy_eV": {"for its H, against 0.05 bar of H₂": {"100 °C": 0.31, "250 °C": 0.43}}}, {"charge": "−1", "searched_as": "a hydroxyl beside two trapped electrons", "starting_structures": "98, of which 58 gave electrons to the conduction band, 6 went to another place or bonding and 7 trapped their charge elsewhere in the film", "hydrogen_is": "a hydroxyl", "hydrogen": [{"nearest_O_Å": 0.994, "next_O_Å": 1.62, "between_those_O_Å": 2.6, "nearest_O's_metals": "Zn at 1.92 Å (4 O), Zn at 1.93 Å (3 O)", "Bader_charge_e": 0.62}], "trapped_electrons": {"of_the_highest_filled_level": "Zn with 3 O has 14% (and gains 0.44 e), Zn with 3 O has 10% (and gains 0.31 e), Zn with 3 O has 10% (and gains 0.25 e)", "closest_of_those_metals": "Zn–Zn at 2.58 Å, against 2.86 in the perfect film"}, "from_the_chosen_site_Å": 3.18, "film's_change": {"furthest_move": "O by 2.16 Å", "move_over_0.5_Å": "1 O", "bonds_broken": "2 Zn–O", "bonds_made": "2 Zn–O"}, "atoms_within_3.5_Å_xyz": "H 0.00 0.00 0.00; O 0.24 -0.94 -0.23; O -0.23 1.60 0.07; Zn -1.18 -1.80 -1.19; Zn -1.52 1.46 -1.32; Zn 1.64 1.91 0.14; Zn 1.05 -2.09 1.08; O -2.24 -0.29 -1.89; O -1.22 -0.86 2.71; Zn -0.07 0.82 2.99; Zn -1.58 2.48 1.13; O 1.56 1.69 2.23; O 3.18 0.88 -0.68; O 2.71 -1.20 1.77; O 0.75 2.07 -2.67", "H's_wavenumbers_cm⁻¹": [3073, 1152, 849], "trapped_electrons'_Kohn–Sham_level_eV": {"r²SCAN": 0.06, "HSE06": -0.51, "DD-PBE0": -1.18, "HISS": -0.97, "HSE06, relaxed": -0.55}, "formation_energy_eV": {"r²SCAN": 0.74, "HSE06": 0.59, "DD-PBE0": 0.29, "HISS": 0.41, "HSE06, relaxed": 0.54}, "of_which_the_images'_correction_in_r²SCAN_eV": 0.09, "to_add_for_a_free_energy_eV": {"for its H, against 0.05 bar of H₂": {"100 °C": 0.43}}, "relaxed_at_+1,_in_r²SCAN_at_the_lower_cutoff": {"over_the_form_given_at_+1_eV": 0.65, "film's_furthest_atom_from_its_first_place_Å": 1.79}}], "level_(+1/−1)_from_the_conduction_edge_eV": {"r²SCAN": 0.92, "HSE06": 0.74, "DD-PBE0": 0.42, "HISS": 0.32, "HSE06, relaxed": 0.71}, "that_level_with_each_form_at_−1_eV": {"searched as H⁻ on metal": {"r²SCAN": 0.92, "HSE06": 0.74, "DD-PBE0": 0.42, "HISS": 0.32, "HSE06, relaxed": 0.71}, "searched as a hydroxyl beside two trapped electrons": {"r²SCAN": 0.95, "HSE06": 0.75, "DD-PBE0": 0.44, "HISS": 0.49, "HSE06, relaxed": 0.71}}, "stable_charge_at_the_conduction_edge,_before_any_hop": {"r²SCAN": "+1", "HSE06": "+1", "DD-PBE0": "+1", "HISS": "+1", "HSE06, relaxed": "+1"}, "those_methods_agree_on_it": true, "notes": ["At charge +1, it settled outside the places or the bonding that were searched, and the values are for where it went.", "In the second form at −1, in r²SCAN, the highest filled level lies over the conduction edge or within 0.3 eV of it, so in a larger cell the band may take its electrons.", "In the second form at −1, a start whose charge was trapped further off, and so doesn't count as this defect's, lay 0.1 eV lower in the search."], "note_on_the_runs": "A run of rough relaxations has up to four, with the time of all and the steps of the longest.", "run_times": ["rough r²SCAN relaxations of a search, in our DFT code, 30 runs (150 to 151 atoms): 28 to 430 s each on 8 vCPUs (AMD EPYC, Intel Xeon).", "relaxations with a learned potential, and not DFT, 2 runs (151 atoms): 5 to 6 s each on one shared H100.", "rough r²SCAN relaxations of a search, in our DFT code, 31 runs (150 to 151 atoms): 70 to 1,346 s each on 4 vCPUs (AMD EPYC, Intel Xeon).", "r²SCAN relaxation and single point, in our DFT code, 5 runs (150 to 151 atoms): 110 to 192 s each on 8 vCPUs (AMD EPYC).", "single points in HSE06, DD-PBE0, HISS, with the search for lower states, in our DFT code, 2 runs (151 atoms): 39 to 47 s each on one H100.", "HSE06 relaxation and single point, in our DFT code, 2 runs (151 atoms): 21 to 22 s each on one H100.", "r²SCAN force constants by finite differences, in our DFT code, 3 runs (151 atoms): 298 to 404 s each on 8 vCPUs (AMD EPYC, Intel Xeon).", "the molecule H₂ in each method, in our DFT code (2 atoms): 64 s on one H200.", "single points in HSE06, DD-PBE0, HISS, with the search for lower states, in our DFT code, 2 runs (150 to 151 atoms): 517 to 672 s each on 16 vCPUs (AMD EPYC, Intel Xeon).", "HSE06 relaxation and single point, in our DFT code, 2 runs (150 to 151 atoms): 268 to 421 s each on 16 vCPUs (AMD EPYC).", "single points in r²SCAN, HSE06, DD-PBE0, HISS, with the search for lower states, in our DFT code (150 atoms): 3,629 s on 16 vCPUs (AMD EPYC).", "single points in HSE06, with the search for lower states, in our DFT code (150 atoms): 1,256 s on 16 vCPUs (AMD EPYC)."]}